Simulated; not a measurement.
{"formula": "Y4ZrCo5", "space_group": "P4/mmm", "property": "altermagnetism and spin splitting", "method": {"name": "r²SCAN", "program": "dft", "known_error": "Its classing of a given order agreed with a second analysis for all 137 antiferromagnets in our tests, so it is as sure as the calculated order and structure."}, "notes": ["The remaining notes are on the crystal's structure and ground state.", "r²SCAN puts the magnetic metals Cr, Fe and Co too low in energy beside many of their compounds, so one that has been made can seem unstable, most of all where that element is among its competing phases.", "r²SCAN can give a metal moments that are too large, or that the real one lacks, and can choose the wrong order."], "values": {"is_altermagnet": false, "largest_spin_moment_within_a_sphere_μB": 1.47}, "structure": {"cell": {"a": 3.338, "c": 16.842}, "sites": [["Y", "2g", 0, 0, 0.1974], ["Y", "2g", 0, 0, 0.399], ["Zr", "1a", 0, 0, 0], ["Co", "1d", 0.5, 0.5, 0.5], ["Co", "2h", 0.5, 0.5, 0.0846], ["Co", "2h", 0.5, 0.5, 0.2965]], "relaxed_in": "r²SCAN", "starting_structure": "a guess, made by putting other elements into a known structure and scaling its cell"}, "ground_state": {"method": "r²SCAN", "program": "dft", "energy_above_hull_meV_per_atom": 17, "magnetic_order": "antiferromagnetic"}, "notes_on_the_results": {"notes": ["In the calculated order, spins are opposed in all of the Co2–Co2 pairs at 2.85 Å and in none of the Co1–Co1 pairs at 3.34 Å. An element's sites are numbered as they come in the structure. The real crystal's pattern can be another.", "It isn't an altermagnet, since a translation takes one spin's atoms to the other's, which makes the two spins' bands the same at every k-point. None of the orders that were searched is one."]}}